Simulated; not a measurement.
{"formula": "HgZnS2", "space_group": "Pmc2_1", "property": "effective masses", "method": {"name": "r²SCAN without spin–orbit coupling or phonons, as the bare bands' conductivity masses, averaged over each edge's carriers at 300 K", "program": "The DFT code and BoltzTraP2 26.3.1", "known_error": "In our tests against HSE06 with spin–orbit coupling, r²SCAN's mean masses were 8% off for the electrons of 12 semiconductors and 13% off for the holes of nine, which were mostly too light."}, "notes": ["A carrier's mass is the harmonic mean over directions.", "The distance to the next band is the least at one k-point, among the states within 0.1 eV of the edge."], "caution": "The crystal's structure or ground state is in some doubt; see the notes after the results.", "values": {"electron_mass_mₑ": 0.13, "electron_masses_by_direction_mₑ": {"along c": 0.12, "along a": 0.13, "along b": 0.14}, "electron_density_of_states_mass_mₑ": 0.12, "effective_density_of_conduction_states_at_300_K_per_cm3": 1.1e+18, "conduction_bottom_at": "Γ", "distance_to_the_next_conduction_band_eV": 1.15, "hole_mass_mₑ": 0.7, "hole_masses_by_direction_mₑ": {"along a": 0.33, "along b": 1.4, "along c": 1.6}, "hole_density_of_states_mass_mₑ": 0.9, "effective_density_of_valence_states_at_300_K_per_cm3": 2.1e+19, "valence_top_at": "Γ", "distance_to_the_next_valence_band_eV": 0.04}, "structure": {"cell": {"a": 3.951, "b": 6.954, "c": 6.565}, "sites": [["Hg", "2a", 0, 0.1729, 0], ["Zn", "2b", 0.5, 0.3378, 0.4914], ["S", "2a", 0, 0.1808, 0.3885], ["S", "2b", 0.5, 0.3565, 0.847]], "relaxed_in": "r²SCAN", "starting_structure": "a calculated one from the Alexandria database"}, "ground_state": {"method": "r²SCAN", "program": "dft", "energy_above_hull_meV_per_atom": 29, "magnetic_order": "none"}, "notes_on_the_results": {"notes": ["The remaining notes are on the crystal's structure and ground state.", "Without spin–orbit coupling, a narrow gap in r²SCAN of a compound of Sb, Te, Hg or Tl can be too wide as well as too narrow."]}, "run_times": {"this_property": ["r²SCAN single point with band energies, 3 runs (8 atoms, 128 k-points): from 17 s (bands at 90 k-points) to 23 s (bands at 129 k-points) on 4 vCPUs (AMD EPYC), summing to 62 s.", "r²SCAN single point with band energies, 3 runs (8 atoms, 128 k-points): from 12 s (bands at 146 k-points) to 13 s (bands at 320 k-points) on 16 vCPUs (AMD EPYC), summing to 37 s.", "BoltzTraP2, band interpolation and Boltzmann transport (8 atoms, 4 bands, 404 irreducible k-points): 17 s on 4 vCPUs (AMD EPYC).", "Together these used 15 vCPU-minutes."]}}